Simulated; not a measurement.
{"formula": "Ti2ZnGe3", "space_group": "Amm2", "property": "plasma frequency and Fermi velocity", "method": {"name": "r²SCAN", "program": "The DFT code and BoltzTraP2 26.3.1", "known_error": "In our tests on 28 metals, its plasma frequencies missed the measured ones by 13% in the median and were mostly too high, most of all in the magnets Fe and FeSn, at 1.7 and 2.6 times the measured."}, "notes": ["BoltzTraP2 interpolated the bands from 369 irreducible k-points. The sums over the Fermi surface are at 300 K, without spin–orbit coupling. The plasma frequency is Drude's, unscreened. All electrons are taken to have one mean free path λ, which isn't calculated. Correlations that make electrons heavier are left out."], "structure": {"cell": {"a": 3.666, "b": 3.675, "c": 13.96}, "sites": [["Ti", "2a", 0, 0, 0], ["Ti", "2b", 0.5, 0, 0.1909], ["Zn", "2a", 0, 0, 0.3437], ["Ge", "2a", 0, 0, 0.6655], ["Ge", "2b", 0.5, 0, 0.5282], ["Ge", "2b", 0.5, 0, 0.8493]], "relaxed_in": "r²SCAN", "starting_structure": "a calculated one, made by putting other elements into a structure from the Materials Project or the Crystallography Open Database and relaxing it with the learned potential PET-OMat"}, "values": {"plasma_frequency_eV": 4.06, "rms_fermi_velocity_1e5_m_per_s": 4.59, "resistivity_times_mean_free_path_1e-16_ohm_m2": 14.9, "lowest_plasma_frequency_eV": 3.23, "highest_plasma_frequency_eV": 4.58, "resistivity_times_mean_free_path_along_best_axis_1e-16_ohm_m2": 12.6, "resistivity_times_mean_free_path_along_worst_axis_1e-16_ohm_m2": 20.1}, "ground_state": {"method": "r²SCAN", "program": "dft", "energy_above_hull_meV_per_atom": 46, "magnetic_order": "none"}, "notes_on_the_results": {"notes": ["The plasma frequency is 4.58 eV along b, 4.26 along a and 3.23 along c, with a root mean square of 4.06. On their own k-mesh, these sums have 0.47 states per eV and atom at the Fermi level.", "The resistivity times λ is 12.6 × 10⁻¹⁶ Ω m² along a, 13.9 along b and 20.1 along c, with a harmonic mean of 14.9."]}, "run_times": {"this_property": ["r²SCAN single point with band energies, 2 runs (6 atoms, 512 k-points): 18 s (bands at 152 k-points) and 27 s (bands at 320 k-points) on 4 vCPUs (AMD EPYC).", "r²SCAN single point with band energies (6 atoms, 512 k-points, bands at 369 k-points): 13 s on 16 vCPUs (AMD EPYC).", "BoltzTraP2, band interpolation and Boltzmann transport, 2 runs (6 atoms, 3 bands): 4 s (152 irreducible k-points) and 4 s (369 irreducible k-points) on 4 vCPUs (Intel Xeon).", "Together these used 7.0 vCPU-minutes."]}}